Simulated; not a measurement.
{"formula": "HgCd4F10", "space_group": "R-3m", "property": "relaxed structure and formation energy", "method": {"name": "r²SCAN", "program": "dft", "known_error": "On oxides and halides in our tests, it missed measured formation enthalpies by 0.07 eV per atom and volumes by 1% on average. Its competing phases and elements may have used any of our builds. Put on one zero, their energies agreed within 0.13 meV per atom in nine of ten, but about one magnetic run in fifty ended in another state."}, "notes": ["A learned potential took the relaxation's first steps, and DFT finished it. No distortion of lower symmetry was looked for, except any that an order of spins or orbitals brings, so the crystal may be unstable against one.", "The values with spin–orbit coupling rest on a further run, with no atom moved. All the others leave it out.", "The hull is built from a list of measured and predicted phases of these elements, in the same method. Most of those were relaxed by a learned potential and then loosely by DFT, which in a few left the potential's cell as it was.", "A label such as Cd1 counts that element's sites, in the structure's order.", "The formation energy is relative to solid Hg, hcp Cd and F₂ molecules.", "Our list of phases has no other structure of this formula, so none was compared.", "The gap of a halide in r²SCAN is typically 25 to 35% too narrow, by our tests.", "With spin–orbit coupling a gap in r²SCAN is usually too narrow, so it needn't be nearer the real one than the gap without."], "values": {"formation_energy_eV_per_atom": -2.317, "energy_above_hull_meV_per_atom": 2, "cohesive_energy_eV_per_atom": 3.22, "band_gap_eV": 2.68, "gap_is_direct": true, "least_direct_gap_eV": 2.68, "density_g_per_cm3": 7.01, "volume_Å3_per_atom": 13.28, "magnetic_order": "none", "formation_energy_with_spin_orbit_eV_per_atom": -2.31, "band_gap_with_spin_orbit_eV": 2.34, "least_direct_gap_with_spin_orbit_eV": 2.34, "dimensions_of_bonding": 3, "is_polar": false, "nearest_neighbours_Å": {"Cd–F": 2.32, "Hg–F": 2.37}, "neighbours": {"Hg": "8 F (6 at 2.37 and 2 at 2.44 Å) [HgF₈ cube]", "Cd1 and Cd2": "8 F at 2.32 to 2.34 Å [CdF₈ cube]", "F1": "3 Cd at 2.34 Å and 1 Hg at 2.44 Å", "F2, F3 and F5": "4 Cd at 2.32 to 2.34 Å", "F4": "1 Cd at 2.34 Å and 3 Hg at 2.37 Å"}, "shortest_distances_of_other_pairs_Å": {"Cd–Cd": 3.8, "Hg–Hg": 3.83, "Hg–Cd": 3.89}, "lowest_mixture_of_other_formulas": [{"formula": "CdF2", "space_group": "Fm-3m", "share_of_atoms": 0.8, "formation_energy_eV_per_atom": -2.495, "structure_is_from": "the Materials Project"}, {"formula": "HgF2", "space_group": "Fm-3m", "share_of_atoms": 0.2, "formation_energy_eV_per_atom": -1.614, "structure_is_from": "the Materials Project"}], "energy_above_that_mixture_meV_per_atom": 2}, "structure": {"cell": {"a": 3.831, "c": 47.008}, "sites": [["Hg", "3a", 0, 0, 0], ["Cd", "6c", 0, 0, 0.1995], ["Cd", "6c", 0, 0, 0.4014], ["F", "6c", 0, 0, 0.0519], ["F", "6c", 0, 0, 0.1501], ["F", "6c", 0, 0, 0.2489], ["F", "6c", 0, 0, 0.3516], ["F", "6c", 0, 0, 0.4508]], "relaxed_in": "r²SCAN", "before_relaxation": {"source": "a calculated one from the Alexandria database", "space_group": "R-3m", "cell": {"a": 3.899, "c": 47.91}, "sites": [["Hg", "3a", 0, 0, 0], ["Cd", "6c", 0, 0, 0.1995], ["Cd", "6c", 0, 0, 0.4015], ["F", "6c", 0, 0, 0.0516], ["F", "6c", 0, 0, 0.1501], ["F", "6c", 0, 0, 0.2491], ["F", "6c", 0, 0, 0.3514], ["F", "6c", 0, 0, 0.4507]]}}, "notes_on_the_results": {"notes": ["Through its 8 F, Hg shares edges with 6 Hg and 6 Cd. Through its 8 F, Cd1 shares edges with 12 Cd. Through its 8 F, Cd2 shares edges with 3 Hg and 9 Cd.", "The relaxed crystal is itself among the listed phases, one from Alexandria.", "No moments survive from a start with parallel spins.", "The band gap is direct, at Γ."]}, "run_times": {"relaxation_and_ground_state": ["The learned potential PET-MAD, first guess at the structure, which DFT may not use (15 atoms): 8 s on 4 vCPUs (AMD EPYC).", "r²SCAN single point, 2 runs (15 atoms): 3 s (25 k-points) and 13 s (49 k-points, spin-polarised) on 4 vCPUs.", "r²SCAN relaxation (15 atoms, 49 k-points, 6 steps): 6 s on 4 vCPUs (AMD EPYC).", "r²SCAN relaxation (15 atoms, 200 k-points, 2 steps): 9 s on 16 vCPUs (Intel Xeon).", "r²SCAN single point with band energies, 2 runs (15 atoms, 49 k-points): 4 s (bands at 8 k-points) and 8 s (bands at 51 k-points) on 4 vCPUs (AMD EPYC).", "r²SCAN+SOC single point with band energies (15 atoms, 25 k-points, bands at 6 k-points): 7 s on 4 vCPUs (AMD EPYC).", "r²SCAN+SOC single point with band energies (15 atoms, 25 k-points, with a search for the band edges over many further k-points): 10 s on 16 vCPUs (Intel Xeon).", "Together these used 8.3 vCPU-minutes."]}}